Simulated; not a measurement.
{"formula": "Cs2RbRhO2", "space_group": "Pnnm", "property": "effective masses", "method": {"name": "r²SCAN+rVV10 without spin–orbit coupling or phonons, as the bare bands' conductivity masses, averaged over each edge's carriers at 300 K", "program": "The DFT code and BoltzTraP2 26.3.1"}, "notes": ["A carrier's mass is the harmonic mean over directions.", "The distance to the next band is the least at one k-point, among the states within 0.1 eV of the edge.", "The moments are held in their order, which a real crystal may have lost at 300 K. Another order, even of nearly the same energy, can halve or double a heavy mass.", "Values are capped at 50 mₑ. A heavier mass is only rough, and the interpolation's noise can make it far too light.", "The remaining notes are on the crystal's structure and ground state.", "Without a U, the gap in r²SCAN+rVV10 of a compound with moments on an open d shell can be several times too narrow.", "r²SCAN+rVV10 can choose the wrong magnetic order, or give one to a crystal that really has none."], "caution": "Some of these results are doubtful; see the notes after them.", "structure": {"cell": {"a": 6.182, "b": 11.489, "c": 4.552}, "sites": [["Cs", "4g", 0.399, 0.2361, 0], ["Rb", "2a", 0, 0, 0], ["Rh", "2c", 0, 0.5, 0], ["O", "4g", 0.2431, 0.5995, 0]], "relaxed_in": "r²SCAN+rVV10", "starting_structure": "a calculated one from the Alexandria database"}, "values": {"electron_mass_mₑ": 20, "electron_masses_by_direction_mₑ": {"along b": 8.2, "along a": 44, "along c": "over 50"}, "electron_density_of_states_mass_mₑ": 20, "effective_density_of_conduction_states_at_300_K_per_cm3": 2.3e+21, "distance_to_the_next_conduction_band_of_its_spin_eV": 0.0, "hole_mass_mₑ": 3.0, "hole_masses_by_direction_mₑ": {"along c": 1.1, "along a": 14, "along b": 19}, "hole_density_of_states_mass_mₑ": 6.0, "effective_density_of_valence_states_at_300_K_per_cm3": 3.7e+20, "distance_to_the_next_valence_band_of_its_spin_eV": 0.0}, "ground_state": {"method": "r²SCAN+rVV10", "program": "dft", "energy_above_hull_meV_per_atom": 52, "magnetic_order": "antiferromagnetic"}, "notes_on_the_results": {"notes": ["Electrons: 8.17 mₑ along b, 44.4 along a and 160 along c, with a harmonic mean of 19.9. Their density-of-states mass, with all bands and valleys, is 20.2 mₑ. At the edge's own wavevector, the next band of its spin lies 0.04 eV higher. Among the states within 0.1 eV of the edge, that vertical distance falls to zero.", "Two bands of one spin meet at the valence top, to within 5 meV.", "The magnetic cell is twice as large as the crystal's primitive cell. That folds the bands, so the next band can be the same one, brought from another wavevector.", "The remaining notes are on the crystal's structure and ground state.", "The ground state leaves out spin–orbit coupling, which is strong on Rh, and can change or remove the moments, and with them the order and any gap."], "on_the_method": {"known_error": "We have no test on magnets or on bands as narrow as its electrons' and holes', whose masses depend strongly on the functional, and whose real carriers often hop as small polarons."}}, "run_times": {"this_property": ["r²SCAN+rVV10 single point with band energies, 7 runs (24 atoms, 72 k-points, spin-polarised): from 14 s (bands at 2 k-points) to 2.2 min (bands at 320 k-points) on 16 vCPUs (AMD EPYC), summing to 9.0 min.", "BoltzTraP2, band interpolation and Boltzmann transport (24 atoms, 28 bands, 501 irreducible k-points): 14 s on 4 vCPUs (AMD EPYC).", "Together these used 2.4 vCPU-hours."]}}